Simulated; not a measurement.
{"formula": "Sr2OsO5", "space_group": "Pnma", "property": "band gap and magnetic moments under pressure", "method": {"name": "r²SCAN, from cells of slightly less and more volume with the shape and atoms relaxed, at 0 K", "program": "dft", "known_error": "In our tests of r²SCAN on nine mostly stiff crystals without moments, the gap's dE/d ln V was on average 1.0 eV from the measured one and its dE/dP 7 meV per GPa, though a soft crystal's error per GPa can be many times that, and those tests say nothing of a magnet's slopes."}, "notes": ["The remaining notes are on the crystal's structure and ground state.", "The ground state's band edges weren't searched for again with spin–orbit coupling, so its gap with that may be too wide. The ground state's two gaps alone don't show whether spin–orbit coupling has inverted the bands.", "The magnetic orders were compared without spin–orbit coupling, which is strong on Os, and can change which is lowest.", "r²SCAN can choose the wrong magnetic order, or give one to a crystal that really has none."], "caution": "Some of these results are doubtful; see the notes after them.", "structure": {"cell": {"a": 7.198, "b": 5.419, "c": 11.087}, "sites": [["Sr", "4c", 0.0121, 0.25, 0.219], ["Sr", "4c", 0.3396, 0.25, 0.9169], ["Os", "4c", 0.3253, 0.25, 0.561], ["O", "4a", 0, 0, 0], ["O", "4c", 0.2151, 0.25, 0.3969], ["O", "4c", 0.4618, 0.25, 0.7064], ["O", "8d", 0.1678, 0.0019, 0.611]], "relaxed_in": "r²SCAN", "starting_structure": "a calculated one from the Materials Cloud three-dimensional crystals database, as copied in the data set Massive Atomic Diversity"}, "values": {"gap_slope_with_pressure_meV_per_GPa": -10.6, "gap_slope_with_log_volume_eV": 1.04, "least_direct_gap_slope_with_log_volume_eV": 1.49, "log_moment_slope_with_log_volume": 0.34, "hydrostatic_bulk_modulus_GPa": 98.4}, "ground_state": {"method": "r²SCAN", "program": "dft", "energy_above_hull_meV_per_atom": 18, "band_gap_eV": 0.13, "band_gap_with_spin_orbit_eV": 0.06, "magnetic_order": "antiferromagnetic"}, "notes_on_the_results": {"notes": ["With 1% less and more volume (steps of 0.01 in ln V), and the shape and atoms relaxed, in the same magnetic order, the pressure changes by +1.01 and −0.96 GPa, which is a bulk modulus of 98.4 GPa. Each 1% of volume changes a by 0.48%, b by 0.22% and c by 0.30%.", "The r²SCAN gap changes by −11 meV when squeezed and by +10 meV when stretched, so dE/d ln V is 1.04 eV and dE/dP is −10.6 meV per GPa.", "The least direct gap changes by −15 meV when squeezed and by +15 meV when stretched, so its dE/d ln V is 1.49 eV and its dE/dP is −15.2 meV per GPa.", "The integral of the spin density's size, which is 0.23 μB per atom, changes by −0.34% when squeezed and by +0.34% when stretched, so d ln m/d ln V is 0.34.", "Spin–orbit coupling may invert the bands, and these values, which leave it out, could then be far off.", "The remaining notes are on the crystal's structure and ground state.", "The crystal lies 18 meV per atom above another structure of this formula, one from our own calculations in space group C2/m.", "In its magnetic order, a distortion strains the crystal by up to 0.2% and shifts atoms by up to 0.06 Å, which is averaged out in the structure that is given.", "Without a U, the gap in r²SCAN of a compound with moments on an open d shell can be several times too narrow."]}, "run_times": {"this_property": ["r²SCAN relaxation in a fixed cell, 9 runs (64 atoms, 48 k-points, spin-polarised): from 1.9 min (2 steps) to 4.8 min (5 steps) on 16 vCPUs (AMD EPYC), summing to 33 min.", "r²SCAN single point with band energies, 3 runs (64 atoms, 48 k-points, spin-polarised): from 3.0 min to 3.7 min (both of those: bands at 105 k-points) on 16 vCPUs (AMD EPYC), summing to 10 min.", "Together these used 11 vCPU-hours."]}}